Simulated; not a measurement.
{"material": "amorphous Si₆₁Ca₂₀La₁₉ oxide", "nominal_atomic_percent": {"Ca": 7.39, "La": 7.02, "O": 63.03, "Si": 22.55}, "how_its_cells_were_made": "The learned potential PET-MAD-S 1.6 cooled 6 melts of about 101 atoms (starting temperature 3600 to 4300 K) at 79 to 94 K/ps, with its pressure corrected to DFT's, to 45% of their starting temperature, and then to 300 K in a few ps. VASP, in r²SCAN+rVV10 without spin, then relaxed each glass's atoms and volume at 0 K. Springs kept the hot anions from pairing. So fast a quench leaves more disorder than a real glass has, and the composition may really crystallise or unmix.", "cell": "Number 4 of 6. One cell's values scatter about the glass's.", "atoms_in_the_cell": {"Ca": 8, "La": 6, "O": 63, "Si": 23}, "structure": {"method": "A learned potential's quench, last relaxed in r²SCAN+rVV10 by our DFT code.", "cubic_cell_side_angstrom": 11.241, "positions_angstrom": {"Ca": [[10.92, 2.65, 7.48], [4.87, 3.39, 4.9], [5.66, 0.24, 4.15], [4.32, 4.09, 10.4], [0.74, 8.84, 1.82], [6.14, 1.69, 0.8], [8.05, 9.1, 3.4], [6.45, 6.69, 1.38]], "La": [[9.76, 7.07, 10.73], [1.48, 6.65, 7.59], [1.38, 0.49, 4.29], [3.82, 8.75, 9.71], [2.3, 5.16, 2.44], [10.36, 9.39, 6.28]], "O": [[6.4, 9.69, 8.52], [7.87, 4.47, 3.22], [10.59, 1.72, 1.19], [4.27, 2.99, 1.32], [8.09, 8.76, 6.51], [4.36, 9.73, 2.96], [3.86, 7.6, 4.49], [9.36, 3.2, 10.63], [1.11, 4.4, 6.97], [6.17, 5.37, 7.95], [8.07, 5.27, 9.83], [0.03, 7.29, 5.79], [6.27, 2.32, 3.33], [6.83, 10.88, 2.07], [0.59, 6.8, 0.62], [8.71, 6.33, 1.55], [10.44, 9.33, 11.05], [1.42, 1.38, 10.92], [6.62, 3.21, 10.47], [8.94, 1.45, 6.56], [7.65, 8.64, 0.83], [2.99, 8.83, 7.54], [7.59, 7.46, 8.82], [5.67, 6.34, 10.41], [10.36, 0.09, 4.85], [3.22, 2.74, 6.53], [0.92, 11.1, 1.97], [2.41, 7.02, 9.83], [10.2, 8.48, 3.76], [10.14, 4.2, 1.84], [0.79, 2.4, 5.5], [6.41, 7.55, 3.54], [1.7, 1.63, 8.37], [2.5, 10.59, 9.65], [4.14, 2.42, 9.06], [2.81, 9.09, 0.84], [11.17, 0.04, 9.24], [1.03, 6.81, 3.3], [5.22, 9.59, 0.46], [2.3, 4.87, 0.06], [3.66, 5.9, 7.36], [4.66, 5.76, 2.78], [3.86, 0.44, 1.3], [8.31, 3.19, 8.26], [5.64, 7.73, 7.08], [7.77, 11.04, 4.74], [7.11, 0.94, 8.39], [3.81, 10.13, 5.37], [1.87, 9.36, 3.81], [6.45, 2.44, 6.25], [2.59, 4.25, 4.58], [7.1, 11.03, 10.73], [8.91, 10.27, 8.98], [8.9, 2.19, 4.07], [1.84, 2.24, 2.06], [0.21, 5.72, 9.58], [3.73, 0.3, 7.4], [1.39, 10.59, 6.4], [9.95, 5.84, 3.96], [5.44, 5.72, 5.36], [3.72, 1.54, 3.68], [10.86, 8.65, 8.55], [8.16, 2.5, 1.59]], "Si": [[1.46, 0.52, 9.56], [8.95, 0.84, 5.0], [7.01, 8.44, 7.6], [1.4, 6.05, 10.67], [3.48, 1.86, 2.11], [6.77, 6.12, 9.27], [2.92, 10.25, 6.8], [8.0, 3.62, 9.81], [5.14, 6.17, 6.93], [3.31, 1.81, 7.89], [3.93, 10.03, 1.41], [7.74, 2.85, 3.16], [0.87, 1.22, 1.17], [9.19, 5.28, 2.66], [7.41, 10.82, 9.14], [3.39, 9.1, 4.16], [1.9, 3.54, 5.85], [5.15, 6.68, 4.02], [10.42, 9.86, 9.54], [10.97, 7.11, 4.2], [9.6, 2.93, 0.97], [6.82, 9.98, 0.76], [7.56, 2.05, 7.29]]}}, "density": {"method": "The volume that VASP's r²SCAN+rVV10 gave after the learned potential's quench.", "known_error": "It was 4% from the measured density (root mean square) in 45 oxide glasses and dense films.", "g_per_cm3": 3.28}, "thermal_conductivity": {"method": "Calculated by the harmonic theory of Allen and Feldman, in r²SCAN+rVV10 without spin, by our plane-wave PAW DFT code. That relaxed the cell's atoms again at its volume, to 0.003 eV/Å, and found its force constants by perturbation theory, at 500 eV and Γ. They were interpolated to 4×4×4 wavevectors, with the long-ranged forces of the Born charges. A mode's diffusivity sums its couplings to the others by the heat flux, and we gave that sum's delta function a Gaussian's standard deviation of 1.3 meV, which is four spacings of the lower half of the modes. The modes have Bose–Einstein statistics, and the structure is frozen at every temperature. Anharmonicity, the long free paths of sound waves, any electrons' heat and a film's interfaces are left out.", "known_error": "It usually reads low, and it failed its check on films. For about 55 bulk oxide glasses at room temperature, it gave a median 0.8 of the measured value, and 0.65 to 1.1 for eight in ten. About a quarter of those were measured as diffusivities, which we multiplied by our own heat capacities. For 19 oxide and nitride films the median was 0.8 too, but that range was 0.5 to 1.6, and it predicted the changes between one laboratory's films no better than assuming none. In–Zn and In–Ga–Zn oxides read 0.45 to 0.75, and no oxide of Hf or Zr could be checked. Other temperatures are nearly unchecked, and the cold values can be much lower still, as Si₃N₄'s was at 100 K.", "at_300_k_w_per_m_k": 0.726, "along_x_y_and_z_at_300_k_w_per_m_k": [0.637, 0.69, 0.851], "by_temperature_w_per_m_k": {"100 K": 0.402, "150 K": 0.534, "200 K": 0.62, "250 K": 0.681, "300 K": 0.726, "400 K": 0.787, "500 K": 0.825, "600 K": 0.85}}, "dielectric_response": {"method": "Perturbation theory in r²SCAN+rVV10 by our DFT code, on a shifted 2×2×2 mesh, with the ions' part from the harmonic modes at Γ. One soft mode can dominate that part in a cell.", "known_error": "These weren't themselves checked against measurements. In 356 oxide cells both constants were a median 2% above those of a method in VASP, whose static constant erred by about 25% against measured oxides. That one was 1.6 to 1.8 times too high for five of nine films with much La or Zr, and only 0.4 to 0.6 of the four highest measured constants, those of Nb₂O₅, SrTa₂O₆, LaLuO₃ and a bismuth borate.", "electronic_dielectric_constant": 2.72, "static_dielectric_constant": 9.19, "mean_born_charges_e": {"Ca": 2.4, "La": 3.9, "O": -1.82, "Si": 3.13}}, "run_times": ["r²SCAN+rVV10 relaxation, perturbation theory with a field and Allen–Feldman sums in our DFT code (100 atoms): 489 s on 16 vCPUs (AMD EPYC)."]}